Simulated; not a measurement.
{"formula": "CaAlTaO5", "space_group": "C2/c", "property": "large polarons", "method": {"name": "r²SCAN, by Fröhlich's model and Feynman's solution of it, from the band masses, the Born charges and the vibrations at Γ", "program": "dft", "known_error": "In our tests on six simple semiconductors and halides, the electrons' coupling lay within 20% of the value that follows from measurements in five (listed by Devreese, arXiv:cond-mat/0004497) and was half of it in CuCl (whose measured phonon we took from memory), and holes, edges of d or f bands and compounds of Pb, Bi or Po weren't tested."}, "notes": ["Spin–orbit coupling is left out. Where an edge is made of the levels of Ta, other than s levels, it can change that carrier's mass severalfold, and the other values change with the mass.", "Masses are in electron masses, at the polar phonons' energy from each band edge, and α is the Fröhlich coupling. The model leaves out short-range forces, which can trap a carrier whatever its α.", "Here k is in the reciprocal vectors of the cell that is given.", "The remaining notes are on the crystal's structure and ground state.", "In a wide-gap oxide of Ti, V, Nb, Ta, Mo or W, the gap in r²SCAN is typically 0 to 15% below the measured edge of absorption, by our tests."], "caution": "Some of these results are doubtful; see the notes after them.", "structure": {"cell": {"a": 6.719, "b": 8.939, "c": 7.368, "beta": 114.4}, "sites": [["Ca", "4e", 0, 0.3325, 0.25], ["Al", "4e", 0, 0.6835, 0.25], ["Ta", "4a", 0, 0, 0], ["O", "4e", 0, 0.0744, 0.25], ["O", "8f", 0.1037, 0.2038, 0.6128], ["O", "8f", 0.1913, 0.4419, 0.9127]], "relaxed_in": "r²SCAN", "starting_structure": "a calculated one from the Materials Project"}, "values": {"electron_frohlich_coupling": 3.78, "electron_polaron_binding_meV": 274, "electron_polaron_mass_m_e": 3.5, "hole_frohlich_coupling": 5.73, "hole_polaron_binding_meV": null, "hole_polaron_mass_m_e": null, "mean_longitudinal_polar_phonon_meV": 68}, "ground_state": {"method": "r²SCAN", "program": "dft", "energy_above_hull_meV_per_atom": 7, "magnetic_order": "none"}, "notes_on_the_results": {"notes": ["ε∞ is 3.66 and ε₀ is 27.3, and 1/ε∞ − 1/ε₀, as a mean over directions, is 0.228. The longitudinal polar modes that screen most lie between 29 and 110 meV. One mean stands for them only roughly.", "Electrons, at Γ: the conductivity mass is 1.1, and α uses ⟨√m⟩² = 1.3. Summed over the polar modes, α is 3.78, and with a mean phonon of 69 meV the length √(ħ/2mω) is 6.5 Å. The polaron is bound by 274 meV, and its mass is 3.5. With the band's anisotropy, the coupling adds to the polaron's mass, to first order, as α = 5.02 would in a round band. By direction and band, the masses run from about 0.49 to 3.2 or more, so one mass stands for them only roughly. Another valley at the zone-boundary point k = (0, 1, 0), 0.06 eV further from the gap, is left out.", "Holes, at a point near k = (0.32, 0.01, −0.18): the conductivity mass is 3.2, and α uses ⟨√m⟩² = 2.9. Summed over the polar modes, α is 5.73, and with a mean phonon of 68 meV the length √(ħ/2mω) is 4.4 Å. The polaron is bound by 430 meV, and its mass is 21. By direction and band, the masses run from about 1.9 to 6.6 or more, so one mass stands for them only roughly. The polaron's binding and mass count as no value, since so strongly coupled a carrier may well trap itself and hop, which a large polaron's model doesn't describe.", "Each band within 0.12 eV of an edge is calculated out to 0.4 Å⁻¹ from it, and interpolated smoothly between the calculated directions. The conductivity mass is from the carriers' mean squared speed in those bands, by Boltzmann's weights. Their kT is set to two fifths of the phonons' energy, so that a parabolic band's current would be carried at that energy.", "For the coupling and the range of masses, a band is taken as a parabola in each direction, which understates α and the polaron's mass where it flattens further out. Where it doesn't reach the phonons' energy, the parabola is fitted where it comes nearest to that, and is rough. In the coupling, a split-off band counts by its Boltzmann factor at 300 K, or is left out if it's over 0.04 eV away and flat in some direction. A polaron's mass is the conductivity mass times the factor that Feynman's whole solution gives for the ellipsoid that best fits its band."]}, "run_times": {"this_property": ["r²SCAN DFPT Γ-point phonons, permittivity and Born charges with their ground state (16 atoms, 48 k-points, 48-point k-mesh for the density and further k-points of its own for the field's response): 32 s on 16 vCPUs (AMD EPYC).", "r²SCAN single point with band energies, 2 runs (16 atoms, 48 k-points): 12 s (bands at 105 k-points) and 23 s (bands at 393 k-points) on 16 vCPUs (AMD EPYC).", "r²SCAN single point with band energies, 4 runs (16 atoms, 48 k-points): from 6 s (bands at 1 k-point) to 13 s (bands at 5 k-points) on 4 vCPUs (AMD EPYC), summing to 33 s.", "Together these used 20 vCPU-minutes."]}}